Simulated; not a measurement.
{"formula": "Cs2CdGe3S8", "space_group": "P2_12_12_1", "property": "relaxed structure and ground state", "method": {"name": "SCAN", "program": "VASP 6.6.1", "in_general": "The crystal is relaxed with density functional theory in VASP, a plane-wave PAW code, using SCAN, a meta-GGA functional, with spin. DFT starts from a learned potential's guess (PET-MAD or PET-OMat) where that lies near the starting structure, and from the starting structure too where the guess goes far. A few collinear magnetic orders are tried wherever a moment survives, and the relaxation keeps the starting symmetry unless such an order lowers it. All this is at 0 K, for perfectly ordered crystals, without zero-point energy, spin–orbit coupling, a Hubbard U or long-range dispersion forces. VASP gives the energies, forces and stresses, and our own optimiser moves the atoms and the cell, with the stress corrected for the finite cutoff."}, "values": {"volume_Å3_per_atom": 29.41, "density_g_per_cm3": 3.44, "formation_energy_eV_per_atom": -0.822, "band_gap_eV": 2.68, "least_direct_gap_eV": 2.68, "magnetic_order": "none"}, "structure": {"cell": {"a": 7.47, "b": 12.833, "c": 17.183}, "sites": [["Cs", "4a", 0.2272, 0.2004, 0.3499], ["Cs", "4a", 0.2458, 0.1321, 0.9452], ["Cd", "4a", 0.0255, 0.9965, 0.6524], ["Ge", "4a", 0.0266, 0.5312, 0.3453], ["Ge", "4a", 0.2314, 0.5496, 0.6772], ["Ge", "4a", 0.2399, 0.5506, 0.0175], ["S", "4a", 0.0013, 0.1177, 0.7681], ["S", "4a", 0.0076, 0.4243, 0.2387], ["S", "4a", 0.0082, 0.1095, 0.5306], ["S", "4a", 0.0113, 0.4178, 0.4484], ["S", "4a", 0.2137, 0.1279, 0.1516], ["S", "4a", 0.2099, 0.3819, 0.6366], ["S", "4a", 0.2329, 0.382, 0.0565], ["S", "4a", 0.2367, 0.3716, 0.8438]], "relaxed_in": "SCAN", "starting_structure": "a measured one from the Crystallography Open Database", "before_relaxation": {"space_group": "P2_12_12_1", "cell": {"a": 7.419, "b": 12.51, "c": 17.084}, "sites": [["Cs", "4a", 0.231, 0.1928, 0.3487], ["Cs", "4a", 0.2479, 0.1322, 0.9452], ["Cd", "4a", 0.0298, 0.9992, 0.6518], ["Ge", "4a", 0.029, 0.5297, 0.3461], ["Ge", "4a", 0.2315, 0.5481, 0.6774], ["Ge", "4a", 0.239, 0.5552, 0.0172], ["S", "4a", 0.0041, 0.1182, 0.7701], ["S", "4a", 0.009, 0.4218, 0.2393], ["S", "4a", 0.0097, 0.1158, 0.5307], ["S", "4a", 0.0124, 0.4124, 0.448], ["S", "4a", 0.2104, 0.1294, 0.15], ["S", "4a", 0.2138, 0.3768, 0.6371], ["S", "4a", 0.2323, 0.3833, 0.056], ["S", "4a", 0.2336, 0.3716, 0.8437]]}}, "measured": ["Measured at an unlisted temperature: a = 7.419 Å, b = 12.510 Å and c = 17.084 Å (Morris et al., Chemistry of Materials, 2013; COD 4001809). The relaxed volume is 3.9% larger. In the measured cell, the relaxed fractional coordinates put every atom within 0.11 Å of its measured place."], "notes_on_the_results": {"notes": ["Relaxed Cs₂CdGe₃S₈: space group P2_12_12_1, 56 atoms in the primitive cell, 29.41 Å³ per atom, 3.44 g/cm³", "Neighbours: Cs1 has 10 S at 3.53 to 4.34 Å and 5 Ge at 4.31 to 4.59 Å [1 more S at 4.77 Å]. Cs2 has 9 S at 3.53 to 3.89 Å. Cd has 4 S (1 at 2.52, 2 at 2.53 and 1 at 2.55 Å) [CdS₄ tetrahedron, angles 101 to 117°]. Ge1, Ge2 and Ge3 have 4 S at 2.16 to 2.30 Å [GeS₄ tetrahedron, angles 95 to 117°]. S1 and S5 have 1 Ge at 2.16 to 2.18 Å, 1 Cd at 2.52 to 2.53 Å (Ge–S–Cd 99 to 106°) and 2 Cs at 3.53 to 3.71 Å. S2 and S7 have 2 Ge at 2.24 to 2.29 Å (84 to 103° apart) and 3 Cs at 3.64 to 4.24 Å. S3 has 1 Ge at 2.17 Å, 1 Cd at 2.55 Å (Ge–S–Cd 99°) and 3 Cs (1 at 3.70, 1 at 3.82 and 1 at 3.89 Å). S4 has 2 Ge at 2.24 and 2.30 Å (105° apart) and 3 Cs (1 at 3.64, 1 at 3.82 and 1 at 4.34 Å). S6 has 2 Ge at 2.25 and 2.27 Å (84° apart) and 2 Cs at 3.76 and 4.01 Å. S8 has 1 Ge at 2.16 Å, 1 Cd at 2.53 Å (Ge–S–Cd 105°) and 1 Cs at 3.53 Å. The shortest Ge–Ge distance is 3.04 Å and Cd–Ge 3.57 Å.", "Formation energy: −0.822 eV per atom, from bcc Cs (space group Im-3m), hcp Cd (space group P6_3/mmc), Ge (space group Fd-3m) and orthorhombic S₈ (space group Fddd).", "Magnetism: no moments survive from a start with parallel spins.", "Band gap (SCAN): 2.68 eV, direct, at a point near k = (0, 0.17, 0). Here k is in the reciprocal axes of the conventional cell."]}, "run_times": {"this_calculation": ["The learned potential PET-MAD, first guess at the structure, which DFT may not use (56 atoms): 31 s on 4 vCPUs (Intel Xeon).", "VASP, SCAN single point (56 atoms, 4 k-points, spin-polarised, light settings): 24 min on 16 vCPUs (Intel Xeon).", "VASP, SCAN single point (56 atoms, 16 k-points): 30 min on 32 vCPUs (AMD EPYC).", "The learned potential PET-OMat, finite-difference Hessian to precondition DFT's relaxation (56 atoms): 20 s on 4 vCPUs (AMD EPYC).", "VASP, SCAN relaxation (56 atoms, 4 k-points, 4 steps): 42 min on 32 vCPUs (AMD EPYC).", "VASP, SCAN single point with band energies (56 atoms, 8 k-points, bands at 47 k-points): 97 min on 32 vCPUs (Intel Xeon).", "Together these used 96 vCPU-hours."]}}